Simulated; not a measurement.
{"material": "amorphous Sb₂₈Se₅₂Te₂₀", "nominal_atomic_percent": {"Sb": 28.0, "Se": 52.0, "Te": 20.0}, "how_its_cells_were_made": "A learned potential (a NEP) cooled 6 melts of about 100 atoms (starting temperature 1200 K) at 0.7 K/ps, under 0.3 GPa, and another, PET-MAD, annealed them. VASP, in r²SCAN+rVV10 without spin, then relaxed each glass's atoms and volume at 0 K. The melts were cooled under a load, which was chosen to bring six trial glasses near their measured densities. So fast a quench leaves more disorder than a real glass has, and the composition may really crystallise or unmix.", "cell": "Number 4 of 6. One cell's values scatter about the glass's.", "atoms_in_the_cell": {"Sb": 28, "Se": 52, "Te": 20}, "structure": {"method": "A learned potential's quench, last relaxed in r²SCAN+rVV10 by our DFT code.", "cubic_cell_side_angstrom": 14.673, "positions_angstrom": {"Sb": [[7.66, 11.5, 13.16], [9.86, 5.7, 14.41], [4.26, 1.37, 0.16], [1.65, 0.72, 7.72], [2.26, 3.81, 2.43], [1.81, 6.5, 12.81], [9.76, 13.49, 9.9], [12.41, 13.84, 3.02], [9.65, 4.88, 9.32], [12.11, 11.06, 12.05], [14.39, 7.58, 9.83], [7.43, 7.39, 7.05], [1.51, 3.96, 9.78], [0.68, 13.16, 0.34], [6.52, 0.31, 5.45], [3.39, 7.47, 9.33], [4.14, 6.1, 5.46], [10.87, 8.63, 8.68], [4.75, 11.69, 7.0], [10.77, 2.47, 12.09], [13.12, 0.55, 10.21], [13.27, 2.29, 5.6], [13.4, 5.81, 2.42], [9.12, 12.23, 2.13], [2.58, 13.82, 3.86], [6.57, 3.16, 8.01], [12.39, 6.15, 5.7], [11.88, 9.02, 0.68]], "Se": [[6.44, 6.65, 4.46], [3.65, 8.62, 6.34], [1.21, 0.98, 5.11], [5.04, 5.81, 7.97], [11.45, 13.87, 11.86], [6.0, 13.07, 14.48], [10.82, 5.09, 11.8], [1.64, 8.7, 11.38], [8.77, 7.39, 9.71], [4.58, 14.3, 7.14], [0.24, 4.39, 0.9], [9.9, 10.93, 10.6], [11.18, 3.84, 5.93], [6.46, 1.18, 1.65], [9.47, 6.23, 2.4], [10.25, 3.13, 0.42], [14.18, 9.79, 8.05], [12.24, 8.45, 11.23], [14.22, 8.69, 2.35], [12.36, 6.3, 8.36], [6.36, 6.16, 12.56], [9.81, 12.46, 14.26], [0.27, 10.78, 13.89], [0.72, 12.28, 2.83], [14.32, 5.49, 11.52], [8.2, 1.22, 7.14], [13.35, 2.22, 12.26], [3.35, 11.15, 9.15], [11.63, 0.28, 6.33], [13.01, 1.88, 2.95], [8.22, 4.85, 6.8], [8.24, 12.15, 6.07], [3.87, 3.93, 0.39], [14.67, 5.09, 4.91], [12.91, 13.97, 0.42], [7.61, 3.69, 10.38], [7.28, 4.89, 14.18], [10.79, 1.83, 9.53], [14.26, 2.28, 8.45], [12.42, 6.54, 14.53], [3.55, 5.42, 11.06], [1.94, 11.95, 6.09], [2.17, 0.98, 1.78], [9.51, 8.46, 13.75], [11.35, 11.18, 2.92], [9.76, 8.15, 6.07], [1.37, 6.29, 8.07], [10.61, 8.3, 2.84], [3.08, 2.84, 7.85], [14.04, 11.66, 10.34], [7.88, 14.11, 11.81], [9.95, 14.61, 2.79]], "Te": [[2.15, 1.84, 11.98], [5.86, 14.38, 10.23], [4.78, 7.99, 13.66], [4.95, 2.73, 4.95], [2.82, 6.79, 2.59], [2.07, 9.81, 4.73], [14.06, 9.1, 5.65], [1.47, 9.02, 0.69], [7.18, 11.22, 8.5], [12.75, 13.28, 7.93], [4.47, 11.42, 0.97], [5.38, 7.46, 1.68], [7.75, 9.39, 0.66], [5.21, 11.5, 3.65], [0.79, 13.71, 11.18], [6.76, 3.34, 2.96], [5.22, 10.24, 10.63], [7.55, 10.1, 4.7], [11.03, 3.72, 2.8], [4.85, 2.08, 11.34]]}}, "density": {"method": "The volume that VASP's r²SCAN+rVV10 gave after the learned potential's quench.", "known_error": "It was about 4% under the measured density in 32 chalcogenide glasses and films.", "g_per_cm3": 5.29}, "thermal_conductivity": {"method": "Calculated by the harmonic theory of Allen and Feldman, in r²SCAN+rVV10 without spin, by our plane-wave PAW DFT code. That relaxed the cell's atoms again at its volume, to 0.003 eV/Å, and found its force constants by perturbation theory, at 300 eV and Γ. They were interpolated to 4×4×4 wavevectors. The long-ranged forces of the Born charges are left out in this cell, where the filled and empty levels at that k-point, which may be a defect's, lie within 0.5 eV, and the levels there are smeared by 0.05 eV. A mode's diffusivity sums its couplings to the others by the heat flux, and we gave that sum's delta function a Gaussian's standard deviation of 0.32 meV, which is four spacings of the lower half of the modes. The modes have Bose–Einstein statistics, and the structure is frozen at every temperature. Anharmonicity, the long free paths of sound waves, any electrons' heat and a film's interfaces are left out.", "known_error": "It usually reads low, and it failed its check on changes. For about 35 chalcogenide glasses and films at room temperature, it gave a median of about 0.75 of the measured value, and 0.6 to 1.15 for eight in ten. Most bulk selenides read about 0.7, as did Ge₂Sb₂Te₅, the best-measured film, while one laboratory's films and two Te-rich glasses mostly read high. It followed the changes among bulk Ge–Ga–Se glasses, but among like tellurides it did worse than assuming none. Other temperatures are unchecked, and many such glasses soften or crystallise below 600 K.", "cautions": ["Some of these results are doubtful; see the notes after them."], "at_300_k_w_per_m_k": 0.196, "along_x_y_and_z_at_300_k_w_per_m_k": [0.169, 0.259, 0.16], "by_temperature_w_per_m_k": {"100 K": 0.179, "150 K": 0.189, "200 K": 0.193, "250 K": 0.195, "300 K": 0.196, "400 K": 0.197, "500 K": 0.198, "600 K": 0.198}, "notes_on_the_results": {"cautions": ["In this cell, some interpolated modes away from Γ are imaginary, and are left out.", "In this cell, halving or doubling the Gaussian changes the value at 300 K by 21%.", "In this cell, halving or doubling the Gaussian changes the value at 100 K by 24%."]}}, "run_times": ["r²SCAN+rVV10 relaxation, perturbation theory and Allen–Feldman sums in our DFT code (100 atoms): 1,294 s on 16 vCPUs (AMD EPYC)."]}